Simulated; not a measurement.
{"formula": "ZrAu", "space_group": "P4/nmm", "property": "relaxed structure and formation energy", "method": {"name": "r²SCAN", "program": "our DFT code", "known_error": "On alloys and other crystals with few anions or none in our tests, it missed measured formation enthalpies by 0.05 eV per atom and volumes by 1.5% on average. Its competing phases and elements may have used any of our builds. Put on one zero, their energies agreed within 0.13 meV per atom in nine of ten, but about one magnetic run in fifty ended in another state."}, "notes": ["A learned potential took the relaxation's first steps, and DFT finished it. No distortion of lower symmetry was looked for, except any that an order of spins or orbitals brings, so the crystal may be unstable against one.", "The values with spin–orbit coupling rest on a further run, with no atom moved. All the others leave it out. In our tests on six compounds, our DFT code and VASP differed by 0.01 eV per atom on average in the coupling's effect on the formation energy.", "The hull is built from a list of measured and predicted phases of these elements, in the same method. Most of those were relaxed by a learned potential and then loosely by DFT, which in a few left the potential's cell as it was.", "In our tests the cohesive energies of 22 transition metals missed by 0.4 eV per atom on average, and a compound carries its elements' errors in proportion.", "The states at the Fermi level are averaged over about 0.1 eV.", "The formation energy is relative to ω-Zr (lower in r²SCAN than its usual form) and fcc Au."], "structure": {"origin_choice": 2, "cell": {"a": 3.54, "c": 6.357}, "sites": [["Zr", "2c", 0.25, 0.25, 0.1512], ["Au", "2c", 0.25, 0.25, 0.6274]], "relaxed_in": "r²SCAN", "before_relaxation": {"source": "a calculated one from the Open Quantum Materials Database", "space_group": "P4/nmm", "origin_choice": 2, "cell": {"a": 3.548, "c": 6.384}, "sites": [["Zr", "2c", 0.25, 0.25, 0.1493], ["Au", "2c", 0.25, 0.25, 0.6277]]}}, "values": {"formation_energy_eV_per_atom": -0.599, "energy_above_hull_meV_per_atom": 0, "cohesive_energy_eV_per_atom": 5.16, "band_gap_eV": 0.0, "states_at_fermi_level_per_eV_per_atom": 0.52, "unenhanced_sommerfeld_coefficient_mJ_per_K2_per_mol_of_atoms": 1.22, "density_g_per_cm3": 12.01, "volume_Å3_per_atom": 19.92, "magnetic_order": "none", "formation_energy_with_spin_orbit_eV_per_atom": -0.621, "band_gap_with_spin_orbit_eV": 0.0, "states_at_fermi_level_with_spin_orbit_per_eV_per_atom": 0.52, "dimensions_of_bonding": 3, "is_polar": false, "nearest_neighbours_Å": {"Zr–Au": 2.87}, "neighbours": {"Zr": "6 Au (4 at 2.87, 1 at 3.03 and 1 at 3.33 Å) and 8 Zr (4 at 3.16 and 4 at 3.54 Å)", "Au": "6 Zr (4 at 2.87, 1 at 3.03 and 1 at 3.33 Å) and 4 Au at 2.98 Å"}, "lowest_mixture_of_other_formulas": [{"formula": "Zr7Au10", "space_group": "Cmce", "share_of_atoms": 0.654, "formation_energy_eV_per_atom": -0.652, "structure_is_by_analogy": true}, {"formula": "Zr2Au", "space_group": "I4/mmm", "share_of_atoms": 0.346, "formation_energy_eV_per_atom": -0.452, "structure_is_from": "the Materials Project"}], "energy_above_that_mixture_meV_per_atom": -17}, "notes_on_the_results": {"notes": ["Another structure of this formula, one from our own calculations in space group P-1, lies 13 meV per atom above the crystal.", "The relaxed crystal is itself among the listed phases, one built by analogy with a form of ZrAg.", "No lower state came from starting with parallel spins."]}, "run_times": {"relaxation_and_ground_state": ["The learned potential PET-MAD, first guess at the structure, which DFT may not use (4 atoms): 10 s on 4 vCPUs (AMD EPYC).", "Our DFT code, r²SCAN single point, 4 runs (4 atoms): from 6 s (128 k-points, spin-polarised) to 9 s (384 k-points, spin-polarised, light settings) on 4 vCPUs (AMD EPYC), summing to 28 s.", "Our DFT code, r²SCAN relaxation (4 atoms, 486 k-points, 5 steps): 10 s on 4 vCPUs (AMD EPYC).", "Our DFT code, r²SCAN relaxation (4 atoms, 2,700 k-points, 5 steps): 11 s on 16 vCPUs (AMD EPYC).", "Our DFT code, r²SCAN single point with band energies (4 atoms, 512 k-points, bands at 242 k-points): 10 s on 4 vCPUs (AMD EPYC).", "Our DFT code, r²SCAN single point with density of states (4 atoms, 1,728 k-points): 15 s on 4 vCPUs (AMD EPYC).", "Our DFT code, r²SCAN+SOC single point with density of states (4 atoms, 1,728 k-points): 16 s on 16 vCPUs (AMD EPYC).", "Together these used 12 vCPU-minutes."]}}